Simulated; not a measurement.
{"formula": "LaSn2Se4", "space_group": "Cmcm", "property": "Bader charges", "method": {"name": "r²SCAN+rVV10, with Bader's analysis of the density", "program": "our DFT code", "known_error": "In our tests on over 100 crystals, our DFT code's and VASP's mean charges of an element differed by 0.01 e in the median, and by about 0.3 e at most, in perchlorates, where our DFT code's match a calculation with all the electrons."}, "notes": ["Sites are numbered by element in the order of the structure's list, and are given only where an element's atoms differ by 0.05 e or more.", "A Bader charge is not an oxidation state: in a salt it's usually smaller, and in an alloy it also counts how the atoms share the space.", "Our own script averages the atoms' charges, and gives any maximum of the density on a bond between two like atoms of a non-metal or metalloid to those atoms.", "Electrons between the atoms, as in an electride, count as an atom's unless the density has a maximum there.", "The values leave out spin–orbit coupling."], "values": {"mean_charges_e": {"La": 1.82, "Sn": 1.06, "Se": -0.99}, "charges_of_unlike_sites_e": {"Se1": -0.94, "Se2": -1.01, "Se3": -1.0}, "mean_basin_volumes_Å3": {"La": 22.7, "Sn": 21.0, "Se": 31.7}}, "structure": {"cell": {"a": 4.122, "b": 13.456, "c": 13.817}, "sites": [["La", "4c", 0, 0.1098, 0.25], ["Sn", "8f", 0, 0.3674, 0.0631], ["Se", "4a", 0, 0, 0], ["Se", "4c", 0, 0.4516, 0.25], ["Se", "8f", 0, 0.278, 0.6229]], "relaxed_in": "r²SCAN+rVV10", "starting_structure": "a calculated one from the Alexandria database"}, "ground_state": {"method": "r²SCAN+rVV10", "program": "our DFT code", "energy_above_hull_meV_per_atom": 96, "magnetic_order": "none"}, "run_times": {"this_property": ["Our DFT code, r²SCAN+rVV10 single point with Bader charges (14 atoms, 240 k-points): 30 s on 16 vCPUs (Intel Xeon)."]}}